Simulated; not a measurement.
{"formula": "Ba3Sr8Ca3", "space_group": "C2/m", "property": "magnetic ground state among collinear orders", "method": {"name": "r²SCAN", "program": "dft", "known_error": "On metals with no moment on V to Ni or in an f shell in our tests, it told rightly whether a magnet has a net moment or is an antiferromagnet in 4 of 7, gave moments to 7 of 18 that have no magnetic order, and made weak magnets' moments several times too large. Its competing phases and elements may have used any of our builds. Put on one zero, their energies agreed within 0.13 meV per atom in nine of ten, but about one magnetic run in fifty ended in another state."}, "notes": ["The moments are spins alone, and a site's is that within a sphere whose radius is about 0.4 of its atom's shortest bond.", "A label such as Ba1 counts that element's sites, in the structure's order.", "The polarisation is averaged over about 0.1 eV."], "caution": "Some of these results are doubtful; see the notes after them.", "values": {"magnetic_order": "ferromagnetic", "kind_of_order_is_decided_in_this_method": false, "net_moment_μB_per_formula_unit": 2.66, "magnetisation_T": 0.039, "site_moments_μB": {"Ba1": 0.15, "Ba2": 0.09, "Sr1": 0.05, "Sr2": 0.05, "Sr3": 0.07, "Ca1": 0.09, "Ca2": 0.14}, "spin_polarisation_at_fermi_level_percent": 3, "list_of_orders": [{"order": "parallel spins", "energy_meV_per_magnetic_atom": 0}, {"order": "spins opposed in half of the Ba1–Ba1 pairs at 13.85 Å and none at 13.98 Å", "energy_meV_per_magnetic_atom": 5.0}, {"order": "spins opposed in all of the Ba1–Ba1 pairs at 13.85 Å and all at 13.98 Å", "energy_meV_per_magnetic_atom": 7.1}, {"order": "spins opposed in all of the Ba1–Ba1 pairs at 13.85 Å and none at 13.98 Å", "energy_meV_per_magnetic_atom": 11.2}]}, "structure": {"cell": {"a": 27.374, "b": 4.216, "c": 18.165, "beta": 131.03}, "sites": [["Ba", "2a", 0, 0, 0], ["Ba", "4i", 0.3532, 0, 0.2438], ["Sr", "4i", 0.1698, 0, 0.9859], ["Sr", "4i", 0.1722, 0, 0.364], ["Sr", "4i", 0.3543, 0, 0.4613], ["Sr", "4i", 0.4992, 0, 0.7628], ["Ca", "2c", 0, 0, 0.5], ["Ca", "4i", 0.2989, 0, 0.7944]], "relaxed_in": "r²SCAN", "starting_structure": "a calculated one from the Alexandria database"}, "ground_state": {"method": "r²SCAN", "program": "dft", "energy_above_hull_meV_per_atom": 60}, "notes_on_the_results": {"notes": ["By their coarse meshes of k-points, the list's energies can be several meV off.", "The magnetic order is undecided, since the lowest states are too close to rank with confidence. One of them has opposed spins and no net moment, and the values are for another. DFT often gives a metal weak moments that the real one lacks, so this one's may not be real.", "This is the lowest state found from seven collinear starts. The list's distances and energies, per Ba or Ca atom, are from rougher runs with fewer k-points, on the structure relaxed from parallel spins. With the two compared states relaxed and with the full k-points, the best other state of short period (spins opposed in all of the pairs at 13.85 Å and all at 13.98 Å) lies 4.5 meV per Ba or Ca atom higher. Most of the moment lies outside the spheres of the atoms that count as magnetic, so these energies aren't couplings between those atoms' spins. An order that turns over less often, as with two layers up and two down, or unevenly, as with one spin in four, lies closer to parallel spins, at +3.1 meV per Ba or Ca atom with the full k-points, but isn't counted as the best other state. The list leaves out further states, from +15.6 up."]}}